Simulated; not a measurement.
{"formula": "La5Sc4Pt4", "space_group": "I4/m", "property": "Bader charges", "method": {"name": "r²SCAN, with Bader's analysis of the density", "program": "our DFT code", "known_error": "In our tests on over 100 crystals, our DFT code's and VASP's mean charges of an element differed by 0.01 e in the median, and by about 0.3 e at most, in perchlorates, where our DFT code's match a calculation with all the electrons."}, "notes": ["Sites are numbered by element in the order of the structure's list, and are given only where an element's atoms differ by 0.05 e or more.", "A Bader charge is not an oxidation state: in a salt it's usually smaller, and in an alloy it also counts how the atoms share the space.", "Our own script averages the atoms' charges, and gives any maximum of the density on a bond between two like atoms of a non-metal or metalloid to those atoms.", "Electrons between the atoms, as in an electride, count as an atom's unless the density has a maximum there.", "The values leave out spin–orbit coupling.", "The remaining notes are on the crystal's structure and ground state.", "r²SCAN can give a metal moments that are too large, or that the real one lacks, and can choose the wrong order."], "caution": "The crystal's structure or ground state is in some doubt; see the notes after the results.", "values": {"mean_charges_e": {"La": 1.05, "Sc": 1.11, "Pt": -2.43}, "charges_of_unlike_sites_e": {"La1": 0.68, "La2": 1.14}, "mean_basin_volumes_Å3": {"La": 26.4, "Sc": 15.8, "Pt": 35.1}}, "structure": {"cell": {"a": 12.995, "c": 3.977}, "sites": [["La", "2a", 0, 0, 0], ["La", "8h", 0.3051, 0.3623, 0], ["Sc", "8h", 0.1116, 0.5851, 0], ["Pt", "8h", 0.0431, 0.2563, 0]], "relaxed_in": "r²SCAN", "starting_structure": "a calculated one from the Alexandria database"}, "ground_state": {"method": "r²SCAN", "program": "our DFT code", "energy_above_hull_meV_per_atom": 105, "magnetic_order": "antiferromagnetic", "kind_of_order_is_decided_in_this_method": false}, "notes_on_the_results": {"notes": ["The remaining notes are on the crystal's structure and ground state.", "Started from a learned potential's guess instead, DFT relaxes the crystal into another form, with space group I4/m and 25.62 Å³ per atom, which is 24 meV per atom lower, and which the energy above the hull doesn't count."]}, "run_times": {"this_property": ["Our DFT code, r²SCAN single point with Bader charges (13 atoms, 324 k-points, spin-polarised): 7.2 min on 16 vCPUs (Intel Xeon)."]}}